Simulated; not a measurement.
{"material": "amorphous SiO₂/largely crystalline HfO₂ with an oxide layer of 50% La and 50% Th", "family": "dipole layers between amorphous silica and largely crystalline hafnia", "design": {"dopant": "Th", "codopant": "La", "share": 50}, "added_cations_1e14_per_cm2": {"La": 3.63, "Th": 3.63}, "method": "Learned potentials made this structure. NEP89 quenched the two films, and PET-MAD relaxed them, and then, with every mass set to 25 u, melted the middle of the stack at 5000 K, held it at 3200 K for 4.5 ps, cooled it to 1400 K in 9 ps and then to 100 K, and relaxed it. r²SCAN at 500 eV (PAW, Γ point, dipole correction) then relaxed it for up to 12 steps, towards 0.12 eV/Å. Atoms tagged 0 stayed where the potentials put them, and those tagged 2 moved as one body. The undoped stacks' and crystalline oxides' values were calculated beforehand in the DFT code, with the same PAW files. A threshold shift is the vacuum step of a blank, which is the same stack with a layer of HfO₂, less this stack's.", "check_against_measurements": "This method missed its check: for six elements, differences between mean shifts were 0.32 V off, where 0.25 was allowed and predicting no change gives 0.44. That supports a large change's direction, and not its size. The other quantities are unchecked. No measured shift was compared for Th.", "limits": "There is no silicon channel, gate metal or fixed charge, and the layer was put at the interface by hand. The potentials have no explicit long-range electrostatics. PET-MAD's energies favour large dipoles more than r²SCAN's do, so it probably exaggerates differences between layers. The slab's free faces can set its gap. The melt's height is fixed by an assumed volume for each oxide, which the added thickness mostly repeats.", "note": "This is one small glass. Its step scatters from glass to glass by 0.6 to 1.2 V, depending on the layer, so only the mean of many is a prediction. A state's shares are as the DFT code divides it among the atoms, and another division would give other shares.", "zero_of_the_shifts": "The blank only adds HfO₂ to HfO₂, which should shift nothing, yet its vacuum step lies 0.26 ± 0.05 V from that of the stack with no layer, for an unknown cause. So the zero of these shifts is unsure by about that much, and those from the blank were mostly more negative than the measured ones.", "threshold_shift_of_all_cells_V": {"mean": -0.472, "standard_error": 0.069, "cells": 128, "mean_from_the_stack_with_no_layer": -0.207}, "r2SCAN": {"vacuum_step_hafnia_less_silica_eV": 0.006, "slab_gap_eV": 3.933, "highest_filled_state_shares": {"O": 0.96, "Si": 0.0, "Hf": 0.04, "La": 0.0, "Th": 0.0}, "lowest_empty_state_shares": {"O": 0.62, "Si": 0.2, "Hf": 0.03, "La": 0.11, "Th": 0.05}, "threshold_shift_V": -1.004, "largest_force_left_eV_per_angstrom": 0.103, "dopants": {"La": {"effective_coordination_number": 4.52, "oxygen_bond_angstrom": 2.384, "share_of_its_oxygens_on_Si": 0.5, "share_of_its_oxygens_on_Hf": 0.56}, "Th": {"effective_coordination_number": 5.18, "oxygen_bond_angstrom": 2.321, "share_of_its_oxygens_on_Si": 0.14, "share_of_its_oxygens_on_Hf": 0.82}}, "Si_O_Si_bridges": 43, "oxygens_on_one_Si": 10, "O_O_bonds": 0}, "structure_from_the_learned_potentials": {"cell_angstrom": [10.5, 10.5, 30.0], "elements": "O O Si Si Si Si O Si O O O Si O O O O O O O O Si Si Si Si O O O O O O O Si O O O O O O Si O Si O O O Si Si Si Si O O Si Si Si O O O Si O O O O O O Si Si Si O O O O O O Hf O O O Hf O Hf O O Hf Hf O Hf O O O O Hf O Hf Hf O O O O O O O O O O O O O O O O Hf O O Hf Hf O Hf O O O O Hf Hf Hf O Hf Hf Hf Hf O O O O O O Hf O O O O Hf Hf O O Hf O O O La Th O O O O O Th O O Th O La O La La O Th O", "tags": "0100001111100111010100100100001000100110110110111110111110110001001100001121112222212221222111221122212121111112122221121212122112112221121121211111111111111111111111", "positions_angstrom": [[1.488, 1.186, 7.071], [3.107, 1.371, 9.979], [5.208, 3.607, 6.416], [2.001, 6.512, 8.636], [0.108, 1.765, 7.766], [2.524, 10.424, 6.846], [0.418, 3.965, 13.179], [9.618, 0.263, 14.671], [8.851, 2.603, 11.201], [8.538, 9.594, 14.789], [9.563, 1.079, 16.102], [10.142, 4.735, 8.066], [2.964, 9.984, 8.364], [9.107, 0.008, 10.738], [4.821, 10.042, 10.586], [3.826, 3.243, 14.481], [0.076, 7.246, 5.272], [0.417, 5.904, 11.534], [6.92, 10.474, 6.284], [5.788, 6.947, 12.14], [5.449, 0.636, 6.618], [6.545, 5.991, 6.557], [5.963, 5.399, 11.783], [3.738, 6.014, 6.28], [5.057, 3.62, 8.032], [7.572, 4.952, 11.591], [7.717, 6.801, 5.801], [5.443, 2.107, 5.939], [2.614, 6.814, 5.448], [1.752, 9.341, 5.914], [2.03, 7.22, 10.071], [5.653, 4.68, 9.095], [9.348, 0.839, 7.257], [1.266, 7.563, 7.64], [9.925, 8.071, 9.992], [9.539, 5.99, 7.245], [3.376, 6.123, 7.865], [6.156, 9.389, 12.801], [1.344, 4.607, 12.057], [9.103, 8.836, 6.387], [4.88, 10.256, 12.253], [0.457, 1.84, 9.319], [10.342, 3.314, 7.286], [0.453, 6.955, 14.735], [8.159, 3.865, 10.441], [9.23, 7.217, 6.201], [1.663, 1.989, 10.392], [6.954, 8.092, 12.237], [5.01, 5.23, 10.444], [9.211, 4.488, 9.392], [9.609, 1.227, 11.692], [4.172, 0.146, 9.243], [3.915, 4.696, 13.823], [6.789, 3.582, 9.666], [1.862, 3.519, 10.932], [0.927, 8.408, 12.184], [0.647, 7.492, 10.949], [7.96, 9.428, 8.481], [0.798, 1.289, 11.65], [7.433, 8.438, 10.735], [6.523, 4.466, 5.99], [3.907, 4.44, 5.852], [3.986, 0.092, 6.098], [8.65, 9.131, 9.963], [1.427, 7.761, 6.024], [8.323, 10.082, 7.055], [5.962, 0.221, 15.964], [3.457, 9.775, 12.866], [5.176, 6.732, 6.09], [1.083, 5.178, 8.676], [6.45, 5.825, 8.208], [5.37, 0.556, 8.237], [7.514, 6.066, 20.426], [4.168, 0.245, 18.75], [7.509, 4.186, 22.906], [3.711, 8.374, 20.018], [9.426, 9.398, 19.417], [7.724, 5.1, 18.711], [7.509, 7.967, 24.285], [0.514, 6.72, 22.703], [4.009, 4.192, 22.915], [5.76, 5.303, 23.189], [4.007, 7.97, 24.29], [9.887, 4.936, 16.621], [5.759, 0.059, 23.197], [0.509, 4.191, 22.915], [9.259, 1.421, 24.677], [7.51, 9.902, 18.694], [2.258, 1.426, 24.685], [4.009, 2.722, 24.309], [5.759, 1.423, 24.675], [5.668, 9.338, 19.556], [1.042, 0.682, 16.714], [6.97, 3.143, 16.758], [2.259, 9.118, 24.722], [2.259, 3.871, 24.728], [2.952, 0.848, 15.731], [6.122, 6.328, 16.518], [9.255, 3.866, 24.727], [0.512, 9.445, 22.905], [4.001, 1.473, 22.722], [8.558, 6.863, 15.865], [2.258, 6.676, 24.668], [8.865, 7.703, 20.255], [7.508, 1.468, 22.72], [6.102, 2.643, 19.663], [2.24, 2.854, 19.933], [5.695, 5.237, 21.077], [2.173, 9.552, 17.423], [4.188, 10.091, 16.66], [0.528, 0.439, 18.818], [3.997, 6.721, 22.704], [4.156, 6.74, 16.762], [0.511, 7.968, 24.29], [5.761, 9.114, 24.717], [2.259, 0.064, 23.203], [7.509, 9.441, 22.899], [6.09, 7.514, 20.141], [9.315, 5.349, 21.123], [4.007, 9.445, 22.905], [2.317, 9.644, 19.413], [0.509, 2.721, 24.309], [7.686, 5.064, 16.658], [9.26, 6.671, 24.657], [0.548, 1.686, 20.535], [9.259, 5.302, 23.189], [2.259, 5.308, 23.194], [4.14, 6.43, 20.438], [9.652, 8.626, 17.498], [5.762, 3.868, 24.728], [3.824, 8.433, 15.596], [2.257, 0.415, 20.99], [5.757, 6.674, 24.655], [0.511, 1.473, 22.722], [7.509, 2.719, 24.305], [2.2, 5.764, 20.933], [9.46, 0.342, 20.889], [9.258, 9.112, 24.715], [5.598, 0.115, 21.061], [0.065, 6.854, 16.736], [9.26, 0.058, 23.198], [5.325, 4.509, 12.962], [7.507, 6.715, 22.701], [0.296, 6.664, 20.623], [10.121, 3.038, 19.438], [0.734, 10.447, 14.679], [0.281, 6.12, 18.744], [2.428, 7.807, 13.824], [4.317, 1.996, 20.472], [7.751, 4.398, 14.622], [9.24, 1.076, 13.27], [5.014, 1.272, 12.81], [3.946, 5.914, 14.846], [2.063, 6.291, 16.823], [7.425, 8.737, 16.443], [8.147, 7.456, 13.07], [0.785, 8.545, 20.049], [9.323, 5.691, 13.796], [2.739, 5.19, 12.736], [6.28, 2.388, 14.69], [1.441, 2.559, 16.949], [7.962, 2.33, 18.653], [2.587, 1.392, 13.607], [3.937, 5.738, 18.592], [1.446, 4.265, 18.229], [5.248, 8.528, 17.653]]}, "structure_after_r2SCAN": {"cell_angstrom": [10.5, 10.5, 30.0], "elements": "O O Si Si Si Si O Si O O O Si O O O O O O O O Si Si Si Si O O O O O O O Si O O O O O O Si O Si O O O Si Si Si Si O O Si Si Si O O O Si O O O O O O Si Si Si O O O O O O Hf O O O Hf O Hf O O Hf Hf O Hf O O O O Hf O Hf Hf O O O O O O O O O O O O O O O O Hf O O Hf Hf O Hf O O O O Hf Hf Hf O Hf Hf Hf Hf O O O O O O Hf O O O O Hf Hf O O Hf O O O La Th O O O O O Th O O Th O La O La La O Th O", "tags": "0100001111100111010100100100001000100110110110111110111110110001001100001121112222212221222111221122212121111112122221121212122112112221121121211111111111111111111111", "positions_angstrom": [[1.488, 1.186, 7.071], [3.101, 1.362, 9.979], [5.208, 3.607, 6.416], [2.001, 6.512, 8.636], [0.108, 1.765, 7.766], [2.524, 10.424, 6.846], [0.392, 3.945, 13.138], [9.565, 0.25, 14.636], [8.84, 2.585, 11.158], [8.498, 9.572, 14.719], [9.484, 1.041, 16.077], [10.142, 4.735, 8.066], [2.964, 9.984, 8.364], [9.101, -0.007, 10.725], [4.823, 10.024, 10.568], [3.784, 3.213, 14.447], [0.076, 7.246, 5.272], [0.426, 5.904, 11.5], [6.92, 10.474, 6.284], [5.776, 6.936, 12.129], [5.449, 0.636, 6.618], [6.545, 5.991, 6.557], [5.95, 5.388, 11.78], [3.738, 6.014, 6.28], [5.057, 3.62, 8.032], [7.553, 4.938, 11.57], [7.717, 6.801, 5.801], [5.443, 2.107, 5.939], [2.614, 6.814, 5.448], [1.752, 9.341, 5.914], [2.037, 7.229, 10.061], [5.653, 4.68, 9.095], [9.348, 0.839, 7.257], [1.266, 7.563, 7.64], [9.924, 8.056, 9.96], [9.539, 5.99, 7.245], [3.376, 6.123, 7.865], [6.169, 9.374, 12.774], [1.326, 4.6, 12.035], [9.103, 8.836, 6.387], [4.884, 10.232, 12.235], [0.455, 1.832, 9.313], [10.342, 3.314, 7.286], [0.423, 6.935, 14.705], [8.154, 3.862, 10.427], [9.23, 7.217, 6.201], [1.654, 1.979, 10.389], [6.958, 8.066, 12.223], [5.002, 5.224, 10.435], [9.212, 4.495, 9.387], [9.593, 1.218, 11.676], [4.172, 0.146, 9.243], [3.892, 4.665, 13.8], [6.796, 3.578, 9.633], [1.852, 3.512, 10.91], [0.917, 8.429, 12.151], [0.642, 7.493, 10.934], [7.96, 9.428, 8.481], [0.78, 1.283, 11.64], [7.433, 8.401, 10.713], [6.523, 4.466, 5.99], [3.907, 4.44, 5.852], [3.986, 0.092, 6.098], [8.648, 9.111, 9.959], [1.427, 7.761, 6.024], [8.323, 10.082, 7.055], [5.909, 0.156, 15.938], [3.467, 9.736, 12.843], [5.176, 6.732, 6.09], [1.083, 5.178, 8.676], [6.45, 5.825, 8.208], [5.37, 0.556, 8.237], [7.436, 6.004, 20.4], [4.09, 0.185, 18.716], [7.43, 4.087, 22.858], [3.625, 8.286, 19.946], [9.36, 9.336, 19.377], [7.683, 5.037, 18.687], [7.43, 7.868, 24.236], [0.435, 6.621, 22.655], [3.93, 4.093, 22.867], [5.68, 5.204, 23.141], [3.928, 7.871, 24.242], [9.846, 4.915, 16.536], [5.68, -0.04, 23.149], [0.43, 4.092, 22.867], [9.18, 1.322, 24.629], [7.432, 9.811, 18.655], [2.179, 1.327, 24.637], [3.93, 2.623, 24.26], [5.68, 1.324, 24.627], [5.589, 9.26, 19.519], [0.98, 0.651, 16.685], [6.95, 3.085, 16.745], [2.18, 9.019, 24.673], [2.18, 3.772, 24.68], [2.904, 0.813, 15.714], [6.085, 6.277, 16.509], [9.176, 3.767, 24.678], [0.433, 9.346, 22.857], [3.922, 1.374, 22.674], [8.511, 6.826, 15.841], [2.178, 6.577, 24.62], [8.79, 7.636, 20.201], [7.428, 1.369, 22.672], [6.03, 2.573, 19.578], [2.196, 2.769, 19.88], [5.614, 5.147, 21.03], [2.105, 9.496, 17.374], [4.122, 10.042, 16.637], [0.462, 0.382, 18.775], [3.918, 6.622, 22.656], [4.124, 6.696, 16.751], [0.432, 7.869, 24.242], [5.682, 9.015, 24.668], [2.18, -0.035, 23.154], [7.43, 9.342, 22.85], [6.005, 7.445, 20.127], [9.235, 5.282, 21.08], [3.928, 9.346, 22.857], [2.241, 9.575, 19.366], [0.43, 2.622, 24.261], [7.643, 5.014, 16.649], [9.181, 6.572, 24.609], [0.496, 1.616, 20.497], [9.18, 5.203, 23.141], [2.18, 5.209, 23.146], [4.065, 6.351, 20.396], [9.604, 8.601, 17.449], [5.683, 3.769, 24.679], [3.784, 8.388, 15.563], [2.188, 0.335, 20.95], [5.678, 6.575, 24.607], [0.432, 1.374, 22.674], [7.43, 2.62, 24.257], [2.115, 5.674, 20.865], [9.38, 0.292, 20.824], [9.179, 9.012, 24.667], [5.522, 0.037, 21.017], [0.032, 6.824, 16.716], [9.181, -0.041, 23.15], [5.298, 4.49, 12.938], [7.428, 6.616, 22.653], [0.208, 6.605, 20.582], [10.093, 2.99, 19.413], [0.681, 10.453, 14.639], [0.214, 6.059, 18.698], [2.406, 7.765, 13.808], [4.257, 1.929, 20.446], [7.688, 4.36, 14.6], [9.191, 1.092, 13.245], [5.012, 1.246, 12.778], [3.934, 5.874, 14.832], [2.024, 6.27, 16.802], [7.378, 8.712, 16.387], [8.144, 7.421, 13.049], [0.709, 8.481, 20.009], [9.292, 5.649, 13.831], [2.719, 5.178, 12.717], [6.305, 2.324, 14.701], [1.363, 2.523, 16.916], [7.93, 2.257, 18.662], [2.58, 1.354, 13.587], [3.89, 5.65, 18.556], [1.407, 4.22, 18.227], [5.182, 8.468, 17.616]]}, "run_times": ["melt and quench of 2 cells with the learned potential PET-MAD, 64 runs (166 atoms): 2,621 to 6,286 s each on 4 vCPUs (AMD EPYC, Intel Xeon).", "r²SCAN relaxation, 128 runs (166 atoms): 142 to 2,035 s each on 16 vCPUs (AMD EPYC, Intel Xeon).", "HSE06 single point, 4 runs (166 atoms): 445 to 639 s each on 16 vCPUs (AMD EPYC)."]}